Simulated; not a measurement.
{"reaction": "[Fe(C₂H₉N₂)(OH)(H₂O)₄]³⁺ + e⁻ ⇌ [Fe(C₂H₈N₂)(H₂O)₄]²⁺ + H₂O", "what": "Reduction of Fe(III) with 1 × ethylenediamine, at a net charge of +3, to Fe(II), with no proton", "ligand": {"name": "ethylenediamine", "as_a_neutral_molecule": "C₂H₈N₂", "SMILES_without_its_movable_protons,_and_with_its_donors_numbered": "[NH2:1]CC[NH2:2]"}, "about": "An equilibrium in water at 25 °C and infinite dilution, of the sort that decides what wet etches, cleans and polishes dissolve and keep in solution. A complex here has one central atom, and is given in its lowest form found, with whatever number of bound waters that has. Ions and ligands are crossed to fill series, so many of these species would really precipitate, polymerise or react further, or form too slowly to be seen, and none of that is considered.", "series": ["Reduction of M(III) with 1 × ethylenediamine, at a net charge of +3, to M(II), with no proton", "Reduction of Fe(III) with 1 × L, at a net charge of +3, to Fe(II), with no proton", "Reduction of Fe(III) with n × ethylenediamine, at a net charge of +3, to Fe(II), with no proton", "Reduction of Fe(III) with 1 × ethylenediamine, at a net charge of q, to Fe(II), with no proton"], "method": {"solvent": "There are two models of the water, both inside a continuum. The fuller one gives each solute 12 explicit outer waters, beyond any that are bound to its centre. The other has no outer waters. The continuum has no hydrogen bonds, and hydrates small or highly charged ions too weakly, so without outer waters a reaction that neutralises charge is often too favourable by many powers of ten.", "structures": "The learned potential OrbMol-v2, with a cheap continuum and corrections from DFT, searched the number of bound waters, the donors, the protons' places, the shape and the conformation. The lowest forms were then relaxed in B3LYP-D4 by PySCF, in C-PCM water with SMD's radii, with def2-SVP on H to F, def2-TZVP on heavier atoms (less the main groups' f functions), and diffuse functions on N, chalcogens and halogens. They were ranked by their free energy in ωB97M-V, the main method, less 8 kJ/mol for each bound water, which is our estimate of its gain from outer waters. The lowest was given outer waters, as were any close second and any likely form with one or two more bound waters, which may last only among outer ones. The lowest of those was then taken, by that method and the potential's vibrations, or by DFT's own where those were in doubt. It's used in every method. The model with no outer waters uses the form from which that cluster was begun, which needn't be its own lowest. Except under its clusters, a species is described below as it is with no outer waters.", "outer_waters": "The learned potential searched about 250 arrangements of the outer waters on that form, and B3LYP-D4 relaxed the whole of the likeliest cluster in which the solute keeps its protons and ligands. Its vibrations are from one-sided differences of DFT's forces, less the potential's estimate of their anharmonic error. A solute X has the chemical potential of X(H₂O)₁₂, less that of (H₂O)₁₂ at a twelfth of the liquid's concentration. One minimum so stands for the liquid's many arrangements. Bound waters may come off as it relaxes, which leaves more than 12 outer ones, and those further ones are subtracted at water's own chemical potential. The solute's conformation isn't searched again among the waters, so it may keep an inner hydrogen bond that they would really open. A free ligand, or an ion with only water's ligands, usually has the mean of two or three independent searches. Any CCSD(T) value with outer waters is ωB97M-V's, plus what CCSD(T) changes in the reaction without them, in which each proton is for this counted as H₃O⁺ less H₂O. There is none if a species has another form among the waters.", "free_energies": "All methods share the terms for nuclear motion: a rigid rotor with B3LYP-D4's unscaled harmonic vibrations, from differences of its forces, with Grimme's free-rotor entropy for modes under about 100 cm⁻¹. Small imaginary wavenumbers, which waters' nearly free turns often give, count as real. The terms include the spin's multiplicity and the symmetry number, which for a complex and its clusters is that of its donors on the nearest ideal polyhedron, halved if it's chiral and its ligand isn't. A linear complex has the whole molecule's, if that is larger. Other forms, conformers and orbital degeneracy aren't counted. Solutes are at 1 mol/L, and water is the pure liquid.", "stand_ins": "So it searched again, with a closed-shell element standing in for the centre, for the forms of [Fe(C₂H₉N₂)(OH)(H₂O)₄]³⁺. DFT relaxed both results with the real element, and the second was taken if it was clearly lower or a new form.", "energies": "Final energies are single points by PySCF, in the def2-TZVPD basis with density fitting, in SMD's continuum of water at 25 °C, with SMD18's radii for Br and I and at least 2 Å for each metal. Elements past Kr have def2's scalar-relativistic core potentials, and there is no other relativity, no spin–orbit coupling and no counterpoise correction. The second continuum is C-PCM, with 1.2 times the van der Waals radii (1.32 Å for H, and at least 2.4 Å for metals) and no surface tensions. The values in a vacuum are on the same structures. There most ions with two or more negative charges don't bind their last electrons, which only the basis holds in. Open shells are unrestricted. Several fillings of the centre's open shell were tried where its levels lie close.", "water": "With outer waters, a water molecule's chemical potential is the step from (H₂O)₁₂ to (H₂O)₁₃, by the means of about 16 searches of each. Without them, it's that of one molecule in the continuum, at 55.34 mol/L.", "protons": "With outer waters, the proton's chemical potential is calculated, as the step from (H₂O)₁₂ to H⁺(H₂O)₁₂. Without them it isn't calculated: its hydration free energy is −1112.5 kJ/mol, which Tissandier and colleagues derived from measurements (as given by Kelly, Cramer and Truhlar, J. Phys. Chem. B 111, 408).", "electrons": "The electron is at the standard hydrogen electrode, with H₂ gas at 1 bar calculated in the same method.", "properties": "Charges, spins and Wiberg's bond orders are of ωB97M-V's orbitals in SMD, in intrinsic atomic orbitals that are built on the free atoms' Hartree–Fock orbitals. The frontier levels are that calculation's too, where the lowest empty one is often a diffuse state, and the dipole is about the centre of mass.", "tests": "Of 464 species that were searched again with twice the starts, 13 came out over 14 kJ/mol lower with outer waters, which is 2.5 powers of ten in a constant, and 13 as much higher. The largest fall was 25 kJ/mol. Of 925 searches of outer waters on ions that had several, 1 ended over 25 kJ/mol above their middle one, or the lower of two. Such a stray is left out, but wouldn't be noticed in a complex with a ligand, which nearly always has only one. In 189 reactions with no outer waters, ωB97M-V/def2-QZVPPD was 2.9 kJ/mol from the main method on average (4.2% of their free energies' mean size). In 189 reactions with no outer waters, ωB97M-V by Psi4 was 0.9 kJ/mol from the main method on average (1.3% of their free energies' mean size).", "runs": "The runs below include those on rival forms, whose warnings needn't apply to the forms that are used."}, "results": [{"model": "with 12 outer waters", "equation": "[Fe(C₂H₉N₂)(OH)(H₂O)₄]³⁺ + e⁻ ⇌ [Fe(C₂H₈N₂)(H₂O)₄]²⁺ + H₂O", "known_error": "Against 76 potentials that were measured, or follow from measured constants, ωB97M-V's values with 12 outer waters were 0.20 V off on average (34% of their mean size), with a mean error of +0.12. The other methods' average misses were: PBE0-D3(BJ) 0.19, r²SCAN-D4 0.31, CCSD(T) 0.08 (on 12). Between like-charged cases that differ only in the ion or the ligand, the 104 changes were off by 35% of their measured mean size, and 96% of the 83 of 0.2 V or more had the right sign. Within one oxidation state, the 46 changes were off by 14% of their measured mean size, and 100% of the 35 of 0.2 V or more had the right sign. The check of ωB97M-V, whose marks were 0.3 V, 50% and 85%, was passed. For the 11 with this case's charges, the mean error was +0.10, with a standard deviation of 0.11. For the 5 with this ion, the mean error was +0.23, with a standard deviation of 0.18. Too few have this ligand to give an error for those.", "scatter": "Independent searches of one solute's outer waters scatter by about 6 kJ/mol, which here is a standard deviation of about 0.08 in the value.", "standard potential against the hydrogen electrode, in V": {"ωB97M-V": 0.96, "PBE0-D3(BJ)": 0.85, "r²SCAN-D4": 0.26}, "agreement": "The 3 methods agree in sign, and span 0.70, or 73% of ωB97M-V's value. They share the structures and the model of the water, whose errors aren't in that spread."}, {"model": "with no outer waters", "equation": "[Fe(C₂H₉N₂)(OH)(H₂O)₄]³⁺ + e⁻ ⇌ [Fe(C₂H₈N₂)(H₂O)₄]²⁺ + H₂O", "known_error": "Against 76 potentials that were measured, or follow from measured constants, ωB97M-V's values with no outer waters were 0.47 V off on average (83% of their mean size), with a mean error of +0.43. The other methods' average misses were: PBE0-D3(BJ) 0.36, r²SCAN-D4 0.27, LC-ωPBE-D3(BJ) 0.44, CCSD(T) 0.29 (on 12). Between like-charged cases that differ only in the ion or the ligand, the 104 changes were off by 29% of their measured mean size, and 99% of the 83 of 0.2 V or more had the right sign. Within one oxidation state, the 46 changes were off by 18% of their measured mean size, and 100% of the 35 of 0.2 V or more had the right sign. The check of ωB97M-V, whose marks were 0.3 V, 50% and 85%, was missed. For the 11 with this case's charges, the mean error was +0.71, with a standard deviation of 0.29. For the 5 with this ion, the mean error was +0.36, with a standard deviation of 0.45. Too few have this ligand to give an error for those.", "standard potential against the hydrogen electrode, in V": {"ωB97M-V": 1.45, "PBE0-D3(BJ)": 1.11, "r²SCAN-D4": 0.58, "LC-ωPBE-D3(BJ)": 1.43}, "agreement": "The 4 methods agree in sign, and span 0.87, or 60% of ωB97M-V's value. They share the structures and the model of the water, whose errors aren't in that spread.", "in_another_continuum": {"ωB97M-V in C-PCM": 1.77}}], "free_energy's_parts_kJ_per_mol, with H₂ as the reductant": {"ωB97M-V energy in a vacuum": 149.2, "ωB97M-V SMD solvation": 883.1, "the protons' cited hydration": -1112.5, "B3LYP-D4 nuclear motion, with spin and symmetry": -59.8, "total with no outer waters": -140.0, "ωB97M-V change to the model with outer waters": 47.7, "total with 12 outer waters": -92.3}, "species": [{"species": "[Fe(C₂H₉N₂)(OH)(H₂O)₄]³⁺", "spin": "sextet", "spins_tried": ["sextet"], "ωB97M-V_⟨S²⟩": 8.756, "coordination_number": 6, "shape": "octahedral", "opposite_each_other": ["H₂O and H₂O", "H₂O and OH", "H₂O and amine N of C₂H₉N₂"], "bonds_to_the_centre": [{"donor": "amine N of C₂H₉N₂", "B3LYP-D4_lengths_Å": [2.143], "ωB97M-V_bond_orders": [0.29]}, {"donor": "OH", "B3LYP-D4_lengths_Å": [1.85], "ωB97M-V_bond_orders": [0.63]}, {"donor": "H₂O", "B3LYP-D4_lengths_Å": [2.083, 2.086, 2.135, 2.149], "ωB97M-V_bond_orders": [0.23, 0.22, 0.19, 0.17]}], "ωB97M-V_charges_e": {"Fe": 1.91, "C₂H₉N₂": 1.11, "H₂O, on average": 0.12, "OH": -0.52}, "ωB97M-V_spin_on_the_centre": 4.32, "the_ligands'_movable_protons_are_on": {"amine N": 1}, "most_positive_proton": {"on": "O", "ωB97M-V_charge_e": 0.45, "B3LYP-D4_bond_length_Å": 0.972}, "ωB97M-V_levels_eV": {"highest filled": -10.994, "lowest empty": -1.636}, "ωB97M-V_dipole_D": 4.62, "ωB97M-V_SMD_solvation_energy_kJ_per_mol": -1748.9, "B3LYP-D4_zero_point_energy_kJ_per_mol": 629.0, "symmetry_number": 1, "searched": {"relaxations by the learned potential": 704, "constitutions ranked by DFT": 52, "forms that DFT began to relax": 26}, "B3LYP-D4_harmonic_wavenumbers_cm⁻¹": "20 67 81 87 93 115 118 143 148 156 164 166 178 192 203 217 257 276 280 293 333 334 357 370 376 381 403 417 439 464 570 588 614 626 626 632 651 828 870 942 1005 1081 1088 1136 1202 1258 1324 1357 1398 1439 1444 1455 1516 1565 1567 1572 1578 1582 1602 1620 2986 3074 3097 3133 3164 3447 3448 3507 3512 3726 3728 3731 3733 3772 3806 3808 3808 3808", "B3LYP-D4_atoms_Å": "Fe 0.000 0.000 0.000; N 1.273 3.425 0.439; C 0.456 3.761 -0.763; C 0.383 2.645 -1.790; N -0.518 1.525 -1.413; H 1.320 4.225 1.082; H 2.240 3.185 0.181; H 0.915 4.641 -1.231; H -0.546 4.042 -0.408; H 1.383 2.239 -1.999; H 0.008 3.098 -2.720; H -1.418 1.906 -1.098; H -0.740 0.999 -2.265; O 2.037 0.125 -0.418; O -2.008 -0.519 0.216; O 0.074 1.160 1.439; O -0.067 -1.367 -1.657; O 0.408 -1.770 1.122; H 0.866 2.608 0.964; H 2.451 -0.608 -0.905; H 2.630 0.345 0.321; H -2.488 -0.846 -0.565; H -2.593 0.120 0.659; H 0.369 0.833 2.305; H 0.073 -2.301 -1.425; H 0.506 -1.193 -2.423; H 1.287 -1.806 1.537; H -0.232 -1.969 1.827", "its_clusters_with_outer_waters": [{"hydrogen_bonds_given_to_the_outer_waters": 11, "hydrogen_bonds_taken_from_them": 3, "ωB97M-V_charge_on_them_e": 0.64, "B3LYP-D4_bonds_to_the_centre_Å": {"amine N of C₂H₉N₂": [2.179], "OH": [1.893], "H₂O": [2.024, 2.101, 2.127, 2.127]}, "ωB97M-V_chemical_potential_less_that_with_no_outer_waters_kJ_per_mol": -43.8}], "the_first_cluster's_B3LYP-D4_atoms_Å": "Fe 0.000 0.000 0.000; N 1.170 3.377 0.833; C 0.723 3.825 -0.513; C 0.750 2.723 -1.558; N -0.286 1.680 -1.358; H 1.116 4.147 1.510; H 2.142 3.027 0.840; H 1.391 4.636 -0.833; H -0.290 4.236 -0.401; H 1.738 2.244 -1.593; H 0.584 3.212 -2.530; H -1.187 2.131 -1.146; H -0.432 1.218 -2.259; O 2.015 0.107 -0.156; O -2.104 -0.308 0.019; O -0.129 1.097 1.537; O 0.055 -1.166 -1.746; O 0.217 -1.836 1.051; H 0.580 2.576 1.190; H 2.549 -0.675 -0.463; H 2.545 0.625 0.523; H -2.607 -0.166 -0.828; H -2.505 0.338 0.655; H 0.415 0.869 2.328; H 0.319 -2.109 -1.664; H -0.589 -1.067 -2.505; H 0.889 -1.872 1.790; H -0.643 -2.199 1.393; O -2.697 1.759 1.677; H -1.723 1.642 1.844; H -3.143 1.724 2.536; O -2.281 -2.670 1.542; H -2.673 -2.492 2.411; H -2.520 -1.897 0.989; O 3.397 -2.066 -0.885; H 2.684 -2.740 -1.003; H 3.906 -2.057 -1.709; O 4.439 -2.076 1.692; H 4.167 -2.098 0.747; H 4.943 -1.240 1.795; O 3.307 1.545 1.626; H 2.816 1.297 2.444; H 4.223 1.208 1.753; O -1.615 -0.647 -3.731; H -1.998 -1.400 -4.206; H -2.369 -0.222 -3.258; O 1.632 0.607 3.595; H 1.528 0.819 4.535; H 1.813 -0.365 3.537; O -3.508 0.501 -2.122; H -4.444 0.257 -2.175; H -3.477 1.424 -1.764; O 2.091 -1.962 2.949; H 2.993 -2.024 2.516; H 2.027 -2.712 3.559; O -3.059 2.838 -0.829; H -3.498 3.697 -0.904; H -3.060 2.608 0.128; O 1.110 -3.541 -0.926; H 0.767 -3.199 -0.070; H 0.873 -4.479 -0.974; O 5.810 0.380 1.961; H 6.480 0.548 1.279; H 6.266 0.539 2.804"}, {"species": "[Fe(C₂H₈N₂)(H₂O)₄]²⁺", "spin": "quintet", "spins_tried": ["quintet"], "ωB97M-V_⟨S²⟩": 6.006, "coordination_number": 6, "shape": "octahedral", "opposite_each_other": ["H₂O and H₂O", "H₂O and amine N of C₂H₈N₂", "H₂O and amine N of C₂H₈N₂"], "bonds_to_the_centre": [{"donor": "amine N of C₂H₈N₂", "B3LYP-D4_lengths_Å": [2.182, 2.186], "ωB97M-V_bond_orders": [0.21, 0.2]}, {"donor": "H₂O", "B3LYP-D4_lengths_Å": [2.166, 2.178, 2.19, 2.192], "ωB97M-V_bond_orders": [0.16, 0.15, 0.14, 0.14]}], "ωB97M-V_charges_e": {"Fe": 1.41, "C₂H₈N₂": 0.25, "H₂O, on average": 0.09}, "ωB97M-V_spin_on_the_centre": 3.78, "most_positive_proton": {"on": "O", "ωB97M-V_charge_e": 0.435, "B3LYP-D4_bond_length_Å": 0.971}, "ωB97M-V_levels_eV": {"highest filled": -8.653, "lowest empty": 0.462}, "ωB97M-V_dipole_D": 2.6, "ωB97M-V_SMD_solvation_energy_kJ_per_mol": -835.0, "B3LYP-D4_zero_point_energy_kJ_per_mol": 553.8, "symmetry_number": 2, "searched": {"relaxations by the learned potential": 528, "constitutions ranked by DFT": 42, "forms that DFT began to relax": 10}, "other_forms": [{"form": "[Fe(C₂H₈N₂)(H₂O)₃]²⁺", "spin": "quintet", "shape": "trigonal bipyramidal", "donors": {"amine N of C₂H₈N₂": 2, "H₂O": 3}, "free_energy_above_it_with_no_outer_waters_kJ_per_mol": {"ωB97M-V": 16.1, "PBE0-D3(BJ)": 12.2, "r²SCAN-D4": 16.1, "LC-ωPBE-D3(BJ)": 11.1}}, {"form": "[Fe(C₂H₈N₂)(H₂O)₅]²⁺", "spin": "quintet", "shape": "octahedral", "donors": {"amine N of C₂H₈N₂": 1, "H₂O": 5}, "free_energy_above_it_with_no_outer_waters_kJ_per_mol": {"ωB97M-V": 36.5, "PBE0-D3(BJ)": 33.3, "r²SCAN-D4": 30.5, "LC-ωPBE-D3(BJ)": 41.0}}], "B3LYP-D4_harmonic_wavenumbers_cm⁻¹": "54 59 74 83 92 107 112 115 118 124 132 161 176 219 240 244 278 291 304 316 328 335 340 356 416 470 489 498 511 531 542 611 871 880 964 1009 1017 1071 1094 1124 1270 1303 1334 1385 1419 1457 1464 1578 1579 1580 1585 1586 1590 3048 3052 3099 3111 3475 3478 3548 3550 3752 3753 3756 3758 3828 3830 3834 3835", "B3LYP-D4_atoms_Å": "Fe 0.000 0.000 0.000; N 0.509 1.958 -0.819; C -0.730 2.767 -0.811; C -1.484 2.537 0.492; N -1.775 1.095 0.656; H 0.897 1.911 -1.763; H 1.225 2.406 -0.240; H -0.519 3.841 -0.939; H -1.350 2.444 -1.662; H -0.861 2.855 1.343; H -2.403 3.145 0.505; H -2.042 0.897 1.623; H -2.581 0.834 0.082; O -0.651 -1.887 0.841; O 1.858 -0.863 -0.739; O -0.987 -0.614 -1.859; O 0.983 0.378 1.920; H -0.771 -1.929 1.804; H -1.446 -2.295 0.461; H 1.780 -1.495 -1.472; H 2.430 -1.294 -0.084; H -1.279 0.090 -2.460; H -0.541 -1.268 -2.420; H 1.803 -0.100 2.122; H 1.155 1.303 2.160", "its_clusters_with_outer_waters": [{"hydrogen_bonds_given_to_the_outer_waters": 9, "hydrogen_bonds_taken_from_them": 4, "ωB97M-V_charge_on_them_e": 0.36, "B3LYP-D4_bonds_to_the_centre_Å": {"amine N of C₂H₈N₂": [2.182, 2.206], "H₂O": [2.178, 2.202, 2.211, 2.228]}, "ωB97M-V_chemical_potential_less_that_with_no_outer_waters_kJ_per_mol": -12.2}], "the_first_cluster's_B3LYP-D4_atoms_Å": "Fe 0.000 0.000 0.000; N 0.189 2.137 -0.514; C -1.177 2.672 -0.671; C -2.065 2.135 0.444; N -2.037 0.657 0.424; H 0.734 2.304 -1.360; H 0.671 2.640 0.234; H -1.193 3.774 -0.665; H -1.564 2.339 -1.647; H -1.678 2.467 1.419; H -3.089 2.528 0.337; H -2.387 0.279 1.307; H -2.660 0.301 -0.305; O -0.703 -2.044 0.417; O 2.070 -0.622 -0.269; O -0.281 -0.553 -2.122; O 0.681 0.402 2.083; H -0.980 -2.260 1.345; H -1.485 -2.197 -0.167; H 2.152 -1.276 -1.005; H 2.375 -1.070 0.565; H -0.117 0.181 -2.773; H 0.365 -1.259 -2.349; H 1.341 -0.304 2.301; H 1.204 1.244 2.106; O 2.246 2.625 1.891; H 2.869 2.781 2.617; H 2.800 2.367 1.115; O -2.503 -2.144 -1.643; H -3.331 -1.653 -1.526; H -1.865 -1.491 -2.007; O 1.745 -2.453 -2.242; H 2.340 -2.776 -2.935; H 1.534 -3.221 -1.659; O 4.959 -1.347 3.504; H 5.693 -1.114 2.913; H 4.967 -0.654 4.183; O 1.252 -3.919 2.620; H 1.189 -4.172 1.676; H 0.373 -3.532 2.826; O 3.441 1.726 -0.450; H 4.397 1.570 -0.435; H 3.024 0.828 -0.419; O -1.234 -2.633 2.995; H -1.354 -1.729 3.391; H -2.041 -3.128 3.199; O 2.578 2.589 -2.938; H 2.536 3.557 -2.910; H 2.919 2.320 -2.051; O -1.422 -0.043 3.754; H -0.642 0.229 3.209; H -1.188 0.178 4.668; O 0.287 1.402 -3.884; H -0.394 2.091 -3.914; H 1.100 1.858 -3.553; O 2.543 -1.556 2.192; H 3.405 -1.485 2.665; H 2.157 -2.443 2.405; O 0.925 -4.131 -0.235; H 0.378 -4.887 -0.500; H 0.285 -3.403 -0.029"}], "run_times": ["a search by a learned potential (OrbMol-v2, with a cheap continuum), with single points by B3LYP-D4 in C-PCM water in PySCF, 3 runs (3 to 31 atoms): 18 to 792 s each on 8 vCPUs (AMD EPYC).", "relaxation of the likeliest forms by B3LYP-D4 in C-PCM water, in PySCF, 5 runs (28 to 31 atoms): 492 to 2,431 s each on 16 vCPUs (AMD EPYC).", "a search by a learned potential (OrbMol-v2, with a cheap continuum), with single points and forces by B3LYP-D4 in C-PCM water in PySCF, 4 runs (31 atoms): 806 to 2,382 s each on 8 vCPUs (AMD EPYC).", "a search by a learned potential (OrbMol-v2, with a cheap continuum and a closed-shell stand-in for the centre), with single points and forces by B3LYP-D4 in C-PCM water in PySCF (28 atoms): 796 s on 8 vCPUs (AMD EPYC).", "relaxation of the likeliest forms by B3LYP-D4 in C-PCM water, in PySCF (3 atoms): 17 s on 4 vCPUs (AMD EPYC).", "vibrations by B3LYP-D4 in C-PCM water, in PySCF, 2 runs (2 to 3 atoms): 5 to 7 s each on 4 vCPUs (AMD EPYC).", "def2-TZVPD single points in PySCF, in four functionals in SMD water, and in ωB97M-V also in C-PCM and a vacuum, 9 runs (2 to 28 atoms): 5 to 1,394 s each on 4 vCPUs (AMD EPYC, Intel Xeon).", "vibrations by B3LYP-D4 in C-PCM water, in PySCF, 4 runs (22 to 28 atoms): 533 to 1,533 s each on 16 vCPUs (AMD EPYC, Intel Xeon).", "a search of outer waters by a learned potential (OrbMol-v2, with a cheap continuum), 2 runs (61 to 64 atoms): 1,242 to 1,341 s each on 32 vCPUs (AMD EPYC).", "relaxation with outer waters by B3LYP-D4 in C-PCM water, in PySCF, 2 runs (61 to 64 atoms): 1,175 to 1,264 s each on 32 vCPUs (AMD EPYC).", "vibrations with outer waters by B3LYP-D4 in C-PCM water, in PySCF, 9 runs (61 to 64 atoms): 1,657 to 2,493 s each on 32 vCPUs (AMD EPYC, Intel Xeon).", "def2-TZVPD single points in PySCF, in three functionals in SMD water, 2 runs (61 to 64 atoms): 1,151 to 1,531 s each on 32 vCPUs (AMD EPYC).", "relaxation of the likeliest forms by B3LYP-D4 in C-PCM water, in PySCF, 2 runs (22 atoms): 147 to 277 s each on 8 vCPUs (AMD EPYC, Intel Xeon).", "relaxation by B3LYP-D4 in C-PCM water, in PySCF (2 atoms): 17 s on 4 vCPUs (AMD EPYC)."]}